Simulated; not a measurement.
{"fragment": "Si2Cl6", "formula": "Si2Cl6", "covered_by": "CH3O*, 6 in the cell, or 3.9 a nm²", "face": "NbSi₂(10-12)", "about": "Part of a network of reactions for the thermal atomic layer deposition of NbSi2 on itself. The slab was cut from the crystal at rev-vdW-DF2's lattice (a = 4.810, c = 6.607 Å), and is 7.6 Å thick, with its lowest 52% of atoms held and Si outermost. In rev-vdW-DF2 it had the lowest surface energy, by only 1 to 3%, of 24 endings of 6 low-index faces that aren't polar, each in its smallest cell, at chemical potentials midway between those of the film's equilibria with its two neighbouring solids. In rev-vdW-DF2's tests of this slab with Cl, CO and an adatom, a finer k-mesh than the energies' moved an energy of adsorption by up to 0.006 eV (0.5%), a wider cell (where the site was the same) by 0.01 eV (1.0%), and more held layers by 0.03 eV (2.5%), where the percentages are of those energies' mean size.", "method": "Plane-wave PAW DFT in our DFT code. rev-vdW-DF2 made the structures and vibrations, from starts that learned potentials proposed, and r²SCAN+rVV10, optB88-vdW and RPBE are single points on those structures. optB88-vdW is close kin to rev-vdW-DF2, so their agreement shows little. RPBE has no dispersion, so it binds large fragments too weakly, to the slab and to each other. A star marks what is adsorbed. Energies are electronic, with no zero-point energy unless they say so. PET-MAD ran with D3 dispersion. The slab is Nb27Si60, with its lowest 45 atoms held, in a cell of 1.53 nm² by 27.5 Å, with a dipole correction. Its k-mesh is 2×2 shifted for structures and 3×3 shifted for energies, which are extrapolated from a Gaussian smearing of 0.2 eV. Each energy had a search for lower electronic states. rev-vdW-DF2's also tested for a magnet, and the other methods have spin only where it found one. In a bond or a structure the slab's atoms are marked (s) and the layer's (l), and z is from the slab's highest atom under the layer alone. Atoms count as bonded within 1.22 times the sum of their covalent radii plus 0.1 Å, and hollows of different stacking aren't told apart. Wavenumbers are with the slab held still, so by the reduced mass the stretch of a bond to one of its atoms is too low, by up to about half where that atom is much the lighter. The layer is held still too, so the stretch of a heavy atom's bond to one of its light atoms can be several times too low. The layer's copies are spectators, and whatever the equation names is added to them. Every structure has that same count, which stay whole on the slab but are arranged anew, and its energy is taken against the layer alone, as its own search arranged it, which needn't be the lowest way. What is added can squeeze the spectators into the rest of a small cell, which can cost more than on a wide face at this coverage. Only a metal atom that is added, bare or in a complex, may bond to spectators, and not if one of its ligands is their like. Any other bond to one counts as another species, and so as another step. Whether such a layer would form, or last at a process's temperature, isn't tested here.", "the_layer_alone_in_rev-vdW-DF2": {"copies_by_their_bonds": {"O to 1 Nb and 1 Si": 6}}, "known_errors": ["Against 9 binding energies of H, O and small molecules on Ru, Rh and Ir, derived from measurements, the mean absolute error was 0.33 eV (29% of the mean size) in rev-vdW-DF2, 0.49 (43%) in r²SCAN+rVV10, 0.33 (29%) in optB88-vdW and 0.29 (25%) in RPBE. In rev-vdW-DF2, all of them were too strong. RPBE's error is mostly that of NH₃ and two alkanes, which it binds too weakly or not at all. In rev-vdW-DF2, 7 differences between them of over 0.2 eV (0.61 on average) were 25% off, and 100% had the right sign. So rev-vdW-DF2 missed our pass mark (0.2 eV and 25%, with differences under 50% off and 85% right in sign). Trends between faces are barely tested. No measured case had a halogen, a precursor or a large ligand, or was on Mo or a compound.", "That check is of clean faces. Among spectators only two values were checked, water's binding among O on Ru and CO's barrier to burning among O on Rh (with 0.44 of a layer, against the measured 0.5), and the mean absolute error was 0.18 eV (20% of the mean size) in rev-vdW-DF2, 0.33 (37%) in r²SCAN+rVV10, 0.18 (21%) in optB88-vdW and 0.27 (30%) in RPBE. These are too few for a pass.", "A lower arrangement may exist. A fragment that is no step's reactant has seldom had such a start.", "Of 161 random states and tops on covered faces, a search twice as long from another seed found one lower by over 0.1 eV for 29 (18%), by 1.12 eV at most, and only a higher one for 25. It found one for 1 of the 2 that had none.", "In 14 random cases with no spin in the narrower cells, VASP's r²SCAN+rVV10 gave the saddles' heights over their two ends within 0.008 eV of this program's on average (1.0% of their mean size), and 0.04 eV at worst."], "search": "The learned potential PET-MAD relaxed 56 starts, and then 48 changes to the lowest. The starts brought the free molecule down onto the layer or into a hole in it, or took its poses from the clean face, so a lower form may lie behind a barrier. Some were set aside, as it broke up (5 starts). Another learned potential relaxed the lowest again. DFT relaxed 6 of the proposed structures.", "reaction": "Si2Cl6(g) → Si2Cl6*", "its_energy_eV": {"covered": {"rev-vdW-DF2": -0.77, "r²SCAN+rVV10": -0.73, "optB88-vdW": -1.05, "RPBE": 0.89, "range": "1.94 eV, 226% of their mean size (0.32 eV without RPBE)", "signs": "differ, but only by RPBE's"}, "clean": {"rev-vdW-DF2": -0.52, "r²SCAN+rVV10": -0.54, "optB88-vdW": -0.67, "RPBE": 0.43}}, "rise_from_the_clean_face_eV": {"rev-vdW-DF2": -0.25, "r²SCAN+rVV10": -0.19, "optB88-vdW": -0.38, "RPBE": 0.46, "range": "0.84 eV, 263% of their mean size (0.19 eV without RPBE)", "signs": "differ, but only by RPBE's"}, "in_rev-vdW-DF2": {"bonded": "Si to 1 Si; Cl to 1 Nb (×2)", "bonded_on_the_clean_face": "no bond to the slab", "bonds_to_the_slab_Å": {"Si5–Si(s)": [2.34], "Cl6–Nb(s)": [2.64], "Cl8–Nb(s)": [2.79]}, "own_bonds_Å": {"Cl1–Si2": 2.06, "Si2–Cl3": 2.08, "Si2–Cl4": 2.07, "Si2–Si5": 2.37, "Si5–Cl6": 2.46, "Si5–Cl7": 2.11, "Si5–Cl8": 2.37}, "bader_charge_e": -1.1, "bader_charges_e": {"Cl1": -0.72, "Si2": 1.96, "Cl3": -0.73, "Cl4": -0.73, "Si5": 1.17, "Cl6": -0.65, "Cl7": -0.73, "Cl8": -0.66}, "work_function_eV": {"the_layer_alone": 3.12, "with_it": 4.3}, "wavenumbers_cm-1": "21 41 47 57 72 74 87 95 111 119 127 164 173 182 187 191 207 232 254 368 490 527 537 551", "to_the_nearest_spectators_Å": ["Cl6–H(l) 2.65", "Cl3–H(l) 2.70", "Cl7–H(l) 2.89"], "structure_Å": "Cl1 0.00 0.00 5.39; Si2 -1.13 -1.12 4.08; Cl3 0.01 -2.77 3.54; Cl4 -2.78 -1.79 5.15; Si5 -1.67 0.10 2.12; Cl6 0.74 0.58 1.96; Cl7 -2.07 2.03 2.87; Cl8 -3.95 -0.40 1.74; Si(s) -1.36 -0.73 -0.04; Nb(s) 1.00 0.49 -0.67; Nb(s) -3.71 -0.11 -1.02; H(l) 2.76 -0.47 3.31; H(l) -2.40 -3.69 2.71; H(l) -0.58 4.50 2.73"}, "notes": ["Si2Cl6* is bound differently on the clean face (no bond to the slab), so the two faces' values are of unlike states."], "doubts": ["Some of these results are doubtful; see the notes after them."], "notes_on_the_results": {"doubts": ["Si2Cl6*, with the layer, moves an atom of the slab by about 1.1 Å, so it doesn't simply lie on the face as that was cut.", "In rev-vdW-DF2 1 of 6 starts of Si2Cl6* didn't stay as they were. The lowest of those became SiCl2SiCl3* + Cl*, 0.42 eV above the given state, which may be short-lived."]}, "run_times": ["a search for a fragment's layers with the learned potential PET-MAD (197 atoms): 9,747 s on 16 vCPUs (AMD EPYC).", "anneals by molecular dynamics, and relaxations with a learned potential, and not DFT (117 atoms): 45 s on one shared H100.", "relaxations with a learned potential, and not DFT, 2 runs (117 to 125 atoms): 1 to 4 s each on one shared H100.", "rev-vdW-DF2 relaxation of a slab in our DFT code, 11 runs (117 to 125 atoms): 162 to 1,070 s each on 16 vCPUs (AMD EPYC, Intel Xeon).", "rev-vdW-DF2 single point on a slab in our DFT code, with a search for lower electronic states, 5 runs (117 to 125 atoms): 43 to 629 s each on 16 vCPUs (AMD EPYC, Intel Xeon).", "a search for a fragment's poses with the learned potential PET-MAD (95 atoms): 624 s on 16 vCPUs (AMD EPYC).", "a search for a fragment's poses among spectators with the learned potential PET-MAD, 2 runs (125 atoms): 1,002 to 2,144 s each on 16 vCPUs (AMD EPYC, Intel Xeon).", "r²SCAN+rVV10 single point on a slab in our DFT code, with a search for lower electronic states, 3 runs (117 to 125 atoms): 148 to 255 s each on 16 vCPUs (AMD EPYC).", "optB88-vdW single point on a slab in our DFT code, with a search for lower electronic states, 3 runs (117 to 125 atoms): 81 to 134 s each on 16 vCPUs (AMD EPYC, Intel Xeon).", "RPBE single point on a slab in our DFT code, with a search for lower electronic states, 3 runs (117 to 125 atoms): 44 to 126 s each on 16 vCPUs (AMD EPYC).", "rev-vdW-DF2 force constants of an adsorbate by finite differences in our DFT code, 2 runs (125 atoms): 720 to 1,435 s each on 16 vCPUs (Intel Xeon).", "rev-vdW-DF2 relaxation with a molecule's height held in our DFT code, with the learned potential PET-MAD choosing the steps, 2 runs (125 atoms): 232 to 452 s each on 16 vCPUs (AMD EPYC)."]}